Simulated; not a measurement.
{"formula": "LaPdIn2", "space_group": "Cmcm", "property": "orbital make-up of the electronic states", "method": {"name": "r²SCAN, with Löwdin's projections of the states", "program": "our DFT code", "known_error": "In our tests on 61 crystals, our DFT code and VASP agreed within 0.05 eV on a centre and 1 point on a share nine times in ten, but another choice of orbitals often changes a share by 10 to 60% of itself, and typically moves a centre by 0.1 eV, or by 0.3 for an early metal's d and 0.7 for a metal's p."}, "notes": ["Our DFT code projects the states on free atoms' orbitals, made orthogonal by Löwdin's method, and our own script averages over energy, so counts and shares are approximate.", "A shell's centre is the mean energy of the middle 80% of its filled states, over all its element's atoms, and its marks are the means around their 10% and 90% points. Its count includes its share of the bonds, so a formally empty shell has one too.", "Energies are from the Fermi level, and states are counted down to −12 eV, or −17 for La 5d, In 5s and In 5p. A shell may have gaps between its marks, so its centre is a mean and needn't be a level. Weight in a distant band can pull a mark far out, and the centre too.", "Densities of states are of both spins, and are converged to about 5%, except beside narrow peaks and in dips. Those at the Fermi level are averaged over about 0.1 eV, so beside a steep edge they take in its tail.", "The rest of the states lies in shells that aren't named, such as most elements' outer s, or in no orbital, as between the atoms. Most metals' empty p shells aren't projected on, so their neighbours' counts and shares take in part of that weight.", "The d shell of La is wide enough to take in part of the neighbours' states, so its weight in the filled states and at the Fermi level can be too high.", "The f shell of La is empty in the free atom, so its count is mixed in from other states, and its weight in the filled states and at the Fermi level depends much on the projection.", "These states are calculated without spin–orbit coupling, which would split In 5p."], "caution": "The crystal's structure or ground state is in some doubt; see the notes after the results.", "values": {"filled_shells": {"La 5d": {"electrons_per_atom": 2.1, "centre_eV": -2.26, "lower_mark_eV": -6.1, "upper_mark_eV": -0.2}, "La 4f": {"electrons_per_atom": 0.2, "centre_eV": -1.7, "lower_mark_eV": -4.1, "upper_mark_eV": -0.2}, "Pd 4d": {"electrons_per_atom": 9.3, "centre_eV": -3.22, "lower_mark_eV": -4.2, "upper_mark_eV": -2.2}, "In 5s": {"electrons_per_atom": 1.1, "centre_eV": -5.76, "lower_mark_eV": -7.7, "upper_mark_eV": -1.8}, "In 5p": {"electrons_per_atom": 2.0, "centre_eV": -2.47, "lower_mark_eV": -6.0, "upper_mark_eV": -0.4}}, "states_at_the_fermi_level_per_eV_per_atom": 0.77, "mean_states_per_eV_per_atom_in_ranges_from_the_fermi_level": {"−1.5 to 0 eV": 0.56, "−0.3 to 0 eV": 0.7, "0 to 0.3 eV": 0.51, "0 to 1.5 eV": 0.53}, "shares_at_the_fermi_level_percent": {"La 5d": 41, "In 5p": 39, "Pd 4d": 5, "In 5s": 5, "La 4f": 3, "the rest": 7}, "states_at_the_fermi_level_per_eV_per_atom_of_its_element": {"La 5d": 1.27, "La 4f": 0.081, "Pd 4d": 0.17, "In 5s": 0.081, "In 5p": 0.6}}, "structure": {"cell": {"a": 4.669, "b": 10.879, "c": 7.518}, "sites": [["La", "4c", 0, 0.0753, 0.25], ["Pd", "4c", 0, 0.7934, 0.25], ["In", "8f", 0, 0.3596, 0.0515]], "relaxed_in": "r²SCAN", "starting_structure": "a measured one from the Crystallography Open Database"}, "ground_state": {"method": "r²SCAN", "program": "our DFT code", "energy_above_hull_meV_per_atom": 4, "magnetic_order": "none"}, "notes_on_the_results": {"notes": ["Within 1.5 eV of the Fermi level the density of states, per eV and atom and averaged over about 0.1 eV, is highest (0.81) at −0.05 eV. It stays above half of that from −1.53 to +0.18 eV. Within 1.5 eV of the Fermi level it is lowest (0.24) at +0.40 eV.", "The remaining notes are on the crystal's structure and ground state.", "Learned potentials relaxed some other structures of this formula and put them higher, and DFT didn't calculate them, so one may still be lower."]}, "run_times": {"this_property": ["Our DFT code, r²SCAN single point with density of states (8 atoms, 320 k-points, 2,025-point k-mesh for the density of states): 28 s on 16 vCPUs (Intel Xeon)."]}}